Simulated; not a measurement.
{"formula": "MgH4C4O6", "space_group": "I222", "property": "spin–orbit splittings at the band edges", "method": {"name": "r²SCAN with spin–orbit coupling", "program": "dft", "known_error": "In our tests on 11 semiconductors with no atom heavier than tellurium, r²SCAN's split-off energies were typically 5% under the measured ones (in Carrier and Wei, arXiv:cond-mat/0403409), while its gaps are usually too narrow, and its spin splittings have had only one test against measurement (Sakano et al., arXiv:1205.3005)."}, "notes": ["The bands, and so the gap, were made self-consistent with spin–orbit coupling, with no atom moved.", "Coordinates of k are in the reciprocal axes of the conventional cell.", "The remaining notes are on the crystal's structure and ground state.", "Another structure of this formula may hold other molecules, as an isomer does, and then isn't a form of the same compound.", "The gap in r²SCAN is typically 20 to 30% too narrow, by our tests."], "caution": "The crystal's structure or ground state is in some doubt; see the notes after the results.", "structure": {"cell": {"a": 5.014, "b": 9.224, "c": 11.443}, "sites": [["Mg", "4i", 0, 0, 0.2143], ["H", "8k", 0.1712, 0.3632, 0.0775], ["H", "8k", 0.13, 0.3402, 0.6188], ["C", "8k", 0.0478, 0.2673, 0.0639], ["C", "8k", 0.195, 0.2774, 0.8571], ["O", "8k", 0.192, 0.1372, 0.0895], ["O", "8k", 0.1977, 0.1014, 0.3466], ["O", "8k", 0.2194, 0.3392, 0.3117]], "relaxed_in": "r²SCAN", "starting_structure": "a measured one from the Crystallography Open Database"}, "values": {"r²SCAN_gap_without_the_coupling_eV": 4.95, "r²SCAN_gap_with_the_coupling_eV": 4.95, "valence_top_at": "Γ", "conduction_bottom_at": "near k = (0.37, 0, 1)", "valence_spin_splitting_meV": 0, "valence_spin_splitting_coefficient_α_eV_Å": "under 0.05", "conduction_spin_splitting_meV": 0}, "ground_state": {"method": "r²SCAN", "program": "dft", "energy_above_hull_meV_per_atom": 146, "magnetic_order": "none"}, "notes_on_the_results": {"notes": ["Without the coupling, neither edge is a threefold level that lies clear of the other bands, so no split-off energy is given.", "Spins at the valence edge: the band's two branches lie within 1 meV of each other. Near Γ they have no splitting that is linear in k, or one with a coefficient under 0.05 eV Å.", "Spins at the conduction edge: the band's two branches lie within 1 meV of each other. The edge is a valley away from the k-points at which time reversal makes them meet, so it has no linear coefficient.", "The remaining notes are on the crystal's structure and ground state.", "Its volume ends 7% smaller than in the measured structure from which it began, which is beyond the usual error.", "Another structure of this formula, a measured one (COD 4504376) in space group C2/c, lies 9 meV per atom below the crystal."]}, "run_times": {"this_property": ["r²SCAN+SOC single point with band energies (30 atoms, 45 k-points, with a search for the band edges over many further k-points): 59 s on 16 vCPUs (AMD EPYC)."]}}